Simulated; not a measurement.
{"formula": "CuInO2", "space_group": "R-3m", "property": "barrier to an ion's migration", "of": {"ion": "Cu", "charge": 1, "mechanism": "interstitial", "path": "the easiest"}, "method": {"name": "r²SCAN in a supercell, on paths from nudged elastic bands in the learned potential PET-MAD", "program": "The DFT code, with UPET 0.3.1 and ASE 3.30 for the paths", "known_error": "For insulators' own interstitials we have compared only four barriers with measurements, and plain r²SCAN was 0.2 to 0.4 eV too low for F in three fluorites, and 0.06 for Ag in AgBr."}, "notes": ["The barrier is the least energy, above the lowest form of one isolated interstitial, at which the hops that were found join into an endless path. The energy to make the interstitial, its binding to other defects, and zero-point motion are left out.", "The supercell has 64 atoms and repeats every 9.6 Å, with the crystal's lattice held. The interstitial is made by adding Cu⁺, against a uniform background charge, so no polaron goes with it.", "The potential's own figures, the hops' lengths, the neighbours at the saddle and the size corrections come from structures that the learned potential PET-MAD relaxed and DFT didn't. The potential was trained on r²SCAN, and has no notion of charge.", "Each energy has its own size correction, for the strain between the defect and its periodic copies, which the potential finds in a cell of 256 atoms.", "The search follows a limited number of forms and hops, and can miss a lower path.", "Fixed settings of the search for hops, unless a run says otherwise: BFGS relaxes the defect's forms to 0.015 eV/Å or for 150 steps, whichever comes first. Each hop is first relaxed halfway along, in up to 5 of the roomiest ways past the atoms in between. Only hops that may bear on a barrier, and a few more, get a band, by one of those ways. Another way gets one only if its middle lies below that band's top, so a lower way can be missed. A band starts with 5 to 9 images between its ends, and has springs of 1 eV/Å² and the improved tangent. FIRE moves it to 0.3 eV/Å or for 25 steps, and then, with its top image climbing and looser limits for the others, to 0.04 eV/Å or for 80 steps. A band that passes a resting place is split there. A top image that hasn't settled is then moved on its own, by BFGS. A hop is given up if its ends relax to other places, if over 0.12 eV/Å is left on its top image, or if an atom jumps over 2.2 Å between images. In a larger cell BFGS relaxes each form and saddle to 0.01 eV/Å or for 110 steps, with a saddle kept from moving along its unstable mode, or along its band if none is found. It counts as lost there if its fastest atom's distance to one of its 4 nearest neighbours changes by over 0.3 Å. Any band still running 120 minutes into the search is stopped, and so is any relaxation at 180 minutes.", "Fixed settings of the denser bands in PET-MAD: up to 12 hops that still have no saddle, and may decide the easiest path or the barrier that was asked for, get such bands from two starts, and keep the lower. Those have 7 to 35 images between their ends, whatever number the run has set, and springs of 5 eV/Å². FIRE moves them whole for up to 250 steps, and only then do their top images climb, by BFGS. They are given up 220 minutes into the search, and in this potential the search's other two limits on time are 180 minutes longer than usual.", "Fixed settings of DFT's correction of a hop: it takes up to 10 quasi-Newton steps, which start from the potential's force constants and move no atom over 0.2 Å. They end once the next is predicted to change the energy by under 0.02 eV, or 0.06 after the last that is allowed, and that change is added. A saddle whose first forces reach 0.15 eV/Å (rms) is also tested by a step off it, if any step is left.", "The remaining notes are on the crystal's structure and ground state.", "r²SCAN binds monovalent Cu in oxides too weakly against divalent Cu and the metal, by about 0.1 eV for each Cu atom in our test against measurement. So it makes Cu₂O unstable against CuO and Cu, though the real one is stable.", "r²SCAN puts Cu's and Ag's filled d levels too high, so such a compound's gap is typically 0.8 to 1.5 eV too narrow, and can close."], "structure": {"cell": {"a": 3.307, "c": 17.318}, "sites": [["Cu", "3a", 0, 0, 0], ["In", "3b", 0, 0, 0.5], ["O", "6c", 0, 0, 0.1056]], "relaxed_in": "r²SCAN", "starting_structure": "a measured one from the Crystallography Open Database"}, "values": {"barrier_eV": 0.13, "path_crosses_the_crystal": "in the ab plane", "hops_calculated_in_DFT": [{"between": "form A and form B", "atoms_move_by_Å": [1.16, 0.88], "saddle_above_the_lowest_form_eV": 0.13}], "energy_above_the_lowest_form_eV": {"form A": 0.0, "form B": 0.12}, "neighbours_of_the_ion_that_moves_farthest": {"at_the_limiting_saddle": "2 O at 1.98 to 2.06 Å and 3 Cu at 2.33 to 2.48 Å", "nearest_other_atom_there": "O at 3.07 Å", "nearest_O_there_had_they_not_moved": "2.06 to 2.12 Å", "nearest_O_when_it_is_on_its_lattice_site": "2 at 1.83 Å"}, "size_correction_in_the_barrier_eV": 0.0, "by_the_learned_potential_alone": {"barrier_eV": 0.08, "energies_along_the_limiting_hop_without_size_correction_eV": [0.0, 0.0, 0.01, 0.03, 0.06, 0.08, 0.08], "limiting_hop_bows_by_Å": 0.0}}, "ground_state": {"method": "r²SCAN", "program": "dft", "energy_above_hull_meV_per_atom": 21, "magnetic_order": "none"}, "notes_on_the_results": {"notes": ["As the potential relaxes it, without DFT, the interstitial can rest in several forms. Form A is at (0.00, 0.00, 0.30), with 3 O at 2.27 to 2.35 Å, 4 In at 3.05 to 3.33 Å and 3 Cu at 2.34 Å. Form B, which is 0.07 eV higher, is a pair of Cu atoms 2.33 Å apart, in place of one on a site of Cu.", "For the limiting saddle and the other form, DFT's energy is that of a structure which the potential relaxed and DFT didn't, since DFT's forces on it were already small.", "On the potential's interstitial and saddle, r²SCAN found forces of 0.07 eV/Å (rms). Relaxing the interstitial in r²SCAN moved atoms by up to 0.12 Å. That took 1 step for the interstitial.", "Of 40 candidate hops, the potential has a finished band for 27. The search dropped 11 of the 40 beforehand, for lying over about 5 eV halfway or for sliding to another resting place. With no correction for the cell's size, it has the limiting hop's top at 0.08 eV. The lowest hops that this calculation left to the potential are one from form A to form A, of 2.12 Å, with its top at 0.15 eV; one from form B to form B, in which the interstitial only turns in place, 2 atoms moving by 1.18 and 1.16 Å, at 0.16 eV; one from form A to form B, in which 3 atoms move, but not in step, by 5.80, 1.95 and 1.16 Å, at 2.78 eV. Those with no finished band include one from form A to form B, in which 3 atoms move, by 5.23, 3.50 and 1.17 Å, whose roughly relaxed middle lies at 0.16 eV.", "No barrier is given for all three directions, since with the charge of Cu as a simple ion, the saddle's supercell has no gap left, so either that isn't its charge or the supercell is too small.", "In the supercell the potential has 0.08 eV for the saddle that limits its own easiest path, and on the same structures, with no atom moved, a second potential, PET-OMat, has 0.00 eV."]}, "run_times": {"this_property": ["The learned potential PET-MAD, relaxations and nudged elastic bands for an interstitial's hops, then single points of the smaller cell in PET-OMat (65 atoms, at least 27 paths, minima and saddles relaxed again with 257 atoms): 69 min on 16 vCPUs (Intel Xeon).", "The learned potential PET-MAD, finite-difference Hessian to precondition DFT's steps, 3 runs (65 atoms): 45 to 54 s each on 4 vCPUs (Intel Xeon), summing to 2.5 min.", "r²SCAN single point, 4 runs (65 atoms, 4 k-points, charged cell): 41 to 54 s each on 4 vCPUs (AMD EPYC), summing to 3.0 min.", "Together these used 19 vCPU-hours."]}}